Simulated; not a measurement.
{"formula": "Ag2BiO3", "space_group": "Pnna", "property": "relaxed structure and formation energy", "method": {"name": "r²SCAN", "program": "dft", "known_error": "On oxides and halides in our tests, it missed measured formation enthalpies by 0.07 eV per atom and volumes by 1% on average. Its competing phases and elements may have used any of our builds. Put on one zero, their energies agreed within 0.13 meV per atom in nine of ten, but about one magnetic run in fifty ended in another state."}, "notes": ["A learned potential took the relaxation's first steps, and DFT finished it. No distortion of lower symmetry was looked for, except any that an order of spins or orbitals brings, so the crystal may be unstable against one.", "The values with spin–orbit coupling rest on a further run, with no atom moved. All the others leave it out. In our tests on four compounds of Pb, formation energies lay 0.12 eV per atom below measured enthalpies on average without the coupling, and 0.03 below with it.", "The hull is built from a list of measured and predicted phases of these elements, in the same method. Most of those were relaxed by a learned potential and then loosely by DFT, which in a few left the potential's cell as it was.", "In our tests the cohesive energies of 22 transition metals missed by 0.4 eV per atom on average, and a compound carries its elements' errors in proportion.", "Without spin–orbit coupling, which lowers free atoms of Tl, Pb, Bi and Po, the cohesive energy is too high.", "A label such as Ag1 counts that element's sites, in the structure's order.", "The formation energy is relative to fcc Ag, rhombohedral Bi and O₂ molecules.", "A real form can lie above another if it is made at high pressure or temperature. DFT can also misrank two forms, as r²SCAN puts rutile above anatase, and hcp Co above bcc.", "r²SCAN puts Cu's and Ag's filled d levels too high, so such a compound's gap is typically 0.8 to 1.5 eV too narrow, and can close."], "caution": "Some of these results are doubtful; see the notes after them.", "values": {"formation_energy_eV_per_atom": -0.628, "energy_above_hull_meV_per_atom": 13, "cohesive_energy_eV_per_atom": 3.39, "band_gap_eV": 0.0, "states_at_fermi_level_per_eV_per_atom": 0.06, "unenhanced_sommerfeld_coefficient_mJ_per_K2_per_mol_of_atoms": 0.13, "density_g_per_cm3": 8.57, "volume_Å3_per_atom": 15.26, "magnetic_order": "none", "formation_energy_with_spin_orbit_eV_per_atom": -0.546, "band_gap_with_spin_orbit_eV": 0.0, "states_at_fermi_level_with_spin_orbit_per_eV_per_atom": 0.05, "dimensions_of_bonding": 3, "is_polar": false, "nearest_neighbours_Å": {"Ag–O": 2.12, "Bi–O": 2.19}, "neighbours": {"Ag1": "2 O at 2.12 Å (180° apart) and 4 Ag (2 at 3.02 and 2 at 3.17 Å)", "Ag2": "3 O (1 at 2.23 and 2 at 2.28 Å) and 4 Ag (2 at 3.15 and 2 at 3.17 Å) [AgO₃ trigonal plane]", "Bi": "6 O (2 at 2.19 and 4 at 2.26 Å) [BiO₆ octahedron, angles 73 to 104°]", "O1": "2 Bi at 2.19 Å and 1 Ag at 2.23 Å", "O2": "2 Ag at 2.12 and 2.28 Å and 2 Bi at 2.26 Å"}, "shortest_distances_of_other_pairs_Å": {"Ag–Bi": 3.53, "Bi–Bi": 3.63}, "lowest_mixture_of_other_formulas": [{"formula": "Ag25Bi3O18", "space_group": "P-3", "share_of_atoms": 0.469, "formation_energy_eV_per_atom": -0.352, "structure_is_from": "the Materials Project"}, {"formula": "Bi4O7", "space_group": "P-1", "share_of_atoms": 0.374, "formation_energy_eV_per_atom": -1.197, "structure_is_from": "the Materials Project"}, {"formula": "AgO", "space_group": "P2_1/c", "share_of_atoms": 0.157, "formation_energy_eV_per_atom": -0.156, "structure_is_from": "the Materials Project"}], "energy_above_that_mixture_meV_per_atom": 9}, "measured": ["Measured on Ag2BiO3 (orthorhombic Pnn2): band gap 1.25 eV (ceramic, spectroscopic ellipsometry).", "Measured on Ag2BiO3 (Pnn2): optical gap 1.25 eV (roughly, at an unstated temperature, by spectroscopic ellipsometry, on a polycrystal).", "Measured: volume 15.03 Å³/atom (diffraction)."], "structure": {"cell": {"a": 6.048, "b": 6.25, "c": 9.691}, "sites": [["Ag", "4a", 0, 0, 0], ["Ag", "4d", 0.2191, 0.25, 0.25], ["Bi", "4c", 0.25, 0, 0.604], ["O", "4d", 0.85, 0.25, 0.25], ["O", "8e", 0.0662, 0.6817, 0.0621]], "relaxed_in": "r²SCAN", "before_relaxation": {"source": "a calculated one from the Materials Project", "space_group": "Pnna", "cell": {"a": 6.135, "b": 6.332, "c": 9.849}, "sites": [["Ag", "4a", 0, 0, 0], ["Ag", "4d", 0.2223, 0.25, 0.25], ["Bi", "4c", 0.25, 0, 0.6041], ["O", "4d", 0.8548, 0.25, 0.25], ["O", "8e", 0.0649, 0.6826, 0.062]]}}, "notes_on_the_results": {"notes": ["The states at the Fermi level are averaged over about 0.1 eV. Its bands overlap so little that this average may be what gives it most of them, so they and the Sommerfeld coefficient are only rough.", "Through its 2 O, Ag1 shares corners with 2 Ag (Ag–O–Ag 99°) and 4 Bi. Through its 3 O, Ag2 shares corners with 2 Ag (Ag–O–Ag 99°) and 6 Bi. Through its 6 O, Bi shares edges with 2 Bi, and corners with 10 Ag and 2 Bi (Bi–O–Bi 148°).", "The crystal lies 13 meV per atom above another structure of this formula, a measured one (COD 1509761) in space group Pnn2. That structure has a formation energy of −0.641 eV per atom and 15.2 Å³ per atom, and is listed with 24 atoms in its primitive cell. On its own mesh of k-points, that structure's gap is 1.0 eV in r²SCAN.", "The relaxed crystal is itself among the listed phases, one from the Materials Project, and the Materials Project or the COD lists a sample in its space group.", "No lower state came from starting with parallel or opposed spins.", "It has no gap, as the valence and conduction bands overlap, by at least 0.15 eV.", "With spin–orbit coupling it has no gap, as the valence and conduction bands overlap by at least 0.11 eV. Without it there is none, as they overlap by at least 0.15 eV. The two overlaps come from different k-points, so a change in them needn't all be the coupling's."]}, "run_times": {"relaxation_and_ground_state": ["The learned potential PET-MAD, first guess at the structure, which DFT may not use (24 atoms): 11 s on 4 vCPUs (Intel Xeon).", "r²SCAN single point, 3 runs (24 atoms): from 15 s (75 k-points, light settings) to 28 s (24 k-points, spin-polarised) on 4 vCPUs, summing to 60 s.", "r²SCAN single point, 11 runs: from 8 s to 19 s (both of those: 24 atoms, 75 k-points, spin-polarised, light settings) on 16 vCPUs, summing to 2.6 min.", "r²SCAN relaxation (24 atoms, 75 k-points, 5 steps): 12 s on 16 vCPUs (AMD EPYC).", "r²SCAN single point with band energies, 4 runs (24 atoms, 120 k-points): from 11 s (bands at 10 k-points) to 39 s (bands at 376 k-points) on 16 vCPUs (AMD EPYC), summing to 99 s.", "r²SCAN single point with density of states (24 atoms, 75 k-points, 600-point k-mesh for the density of states): 38 s on 16 vCPUs (Intel Xeon).", "r²SCAN+SOC single point with density of states (24 atoms, 75 k-points, 600-point k-mesh for the density of states): 16 min on 16 vCPUs (Intel Xeon).", "r²SCAN+SOC single point with band energies (24 atoms, 75 k-points, bands at 15 k-points): 31 s on 16 vCPUs (AMD EPYC).", "Together these used 5.8 vCPU-hours."]}}